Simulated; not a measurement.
{"formula": "PuMnGe", "space_group": "P6_3/mmc", "property": "relaxed structure and formation energy", "method": {"name": "r²SCAN", "program": "dft", "known_error": "On compounds of Pa to Cm in our tests, with or without rVV10, it missed over 50 measured formation enthalpies by 0.07 to 0.08 eV per atom and 147 volumes by 2.2% on average."}, "notes": ["A learned potential took the relaxation's first steps, and DFT finished it. No distortion of lower symmetry was looked for, except any that an order of spins or orbitals brings, so the crystal may be unstable against one.", "The values with spin–orbit coupling rest on a further run, with no atom moved and the spins started along c. All the others leave it out. With Pa to Cm we haven't tested the coupling's effect on the formation energy against measurement, and it can differ much between functionals and between programs.", "The hull is built from a list of measured and predicted phases of these elements, in the same method. Most of those were relaxed by a learned potential and then loosely by DFT, which in a few left the potential's cell as it was.", "In our tests the cohesive energies of 22 transition metals missed by 0.4 eV per atom on average, and a compound carries its elements' errors in proportion.", "In our tests the cohesive energies of Th to Cm missed by up to 1 eV per atom.", "The density takes Pu's mass number as 244.", "Our list of phases has no other structure of this formula, so none was compared.", "A partly filled 5f shell has several states in r²SCAN, and a calculation can end in one that is up to 0.1 eV per atom above the lowest, with another gap and another ranking of the magnetic orders. In our tests, r²SCAN's volumes for metals with moments on plutonium ran from 6% too small to 10% too large.", "The moments on plutonium are the spins alone, without the orbital moment, which opposes the spin and is usually as large or larger. The real moments on plutonium, and their order, may be quite different, and in many such metals they vanish. With five 5f electrons plutonium's real moment is about 1 μB at most, and with six it is zero, so a larger spin here doesn't mean a larger real moment.", "Plutonium has no stable isotope, so this crystal is radioactive.", "DFT can miss strong correlation in the 5f bands of plutonium, so the real states at the Fermi level may be quite different.", "r²SCAN can give a metal moments that are too large, or that the real one lacks, and can choose the wrong order.", "r²SCAN's large moments on Mn made several metals' volumes over 5% too large in our tests."], "caution": "Some of these results are doubtful; see the notes after them.", "structure": {"cell": {"a": 4.534, "c": 6.575}, "sites": [["Pu", "2a", 0, 0, 0], ["Mn", "2c", "1/3", "2/3", 0.25], ["Ge", "2d", "1/3", "2/3", 0.75]], "relaxed_in": "r²SCAN", "before_relaxation": {"source": "a calculated one from the Alexandria database", "left_out_as_compressed": true, "compared_with": "the relaxed cell, which is over 3% larger"}}, "values": {"formation_energy_eV_per_atom": -0.549, "energy_above_hull_meV_per_atom": 0, "cohesive_energy_eV_per_atom": 4.0, "band_gap_eV": 0.0, "states_at_fermi_level_per_eV_per_atom": null, "unenhanced_sommerfeld_coefficient_mJ_per_K2_per_mol_of_atoms": null, "density_g_per_cm3": 10.54, "volume_Å3_per_atom": 19.51, "magnetic_order": "ferrimagnetic", "kind_of_order_is_decided_in_this_method": false, "net_moment_μB_per_formula_unit": 1.37, "formation_energy_with_spin_orbit_eV_per_atom": -0.551, "band_gap_with_spin_orbit_eV": 0.0, "states_at_fermi_level_with_spin_orbit_per_eV_per_atom": null, "dimensions_of_bonding": 3, "is_polar": false, "nearest_neighbours_Å": {"Mn–Ge": 2.62, "Pu–Mn": 3.09}, "neighbours": {"Pu": "6 Mn at 3.09 Å, 6 Ge at 3.09 Å and 2 Pu at 3.29 Å", "Mn": "5 Ge (3 at 2.62 and 2 at 3.29 Å) and 6 Pu at 3.09 Å", "Ge": "5 Mn (3 at 2.62 and 2 at 3.29 Å) and 6 Pu at 3.09 Å"}, "lowest_mixture_of_other_formulas": [{"formula": "PuMn2Ge2", "space_group": "I4/mmm", "share_of_atoms": 0.476, "formation_energy_eV_per_atom": -0.515, "structure_is_by_analogy": true}, {"formula": "Pu5Ge3", "space_group": "I4/mcm", "share_of_atoms": 0.381, "formation_energy_eV_per_atom": -0.688, "structure_is_by_analogy": true}, {"formula": "Mn", "share_of_atoms": 0.143}], "energy_above_that_mixture_meV_per_atom": -42}, "notes_on_the_results": {"notes": ["The formation energy is relative to distorted δ-Pu (not its usual form, antiferromagnetic in r²SCAN, unlike the real metal), antiferromagnetic δ-Mn (lower in r²SCAN than its usual form) and diamond Ge.", "Its orders lie further apart than couplings of spins could put them, mostly by their fillings of the 5f orbitals, so the order is in doubt.", "No value is given for the states at the Fermi level or the Sommerfeld coefficient, since the states vary too steeply with energy there for an average to describe them."]}, "run_times": {"relaxation_and_ground_state": ["The learned potential PET-OMat, first guess at the structure, which DFT may not use (6 atoms): 7 s on 4 vCPUs (Intel Xeon).", "r²SCAN single point, 13 runs (6 atoms, spin-polarised): from 21 s (100 k-points) to 2.5 min (847 k-points) on 4 vCPUs (Intel Xeon), summing to 13 min.", "r²SCAN single point, 7 runs (12 atoms, 192 k-points, spin-polarised, light settings): 23 to 56 s each on 16 vCPUs (Intel Xeon), summing to 4.6 min.", "r²SCAN relaxation (6 atoms, 486 k-points, spin-polarised, 11 steps): 7.5 min on 4 vCPUs (Intel Xeon Platinum 8488C).", "r²SCAN relaxation, 7 runs (spin-polarised): from 21 s (6 atoms, 384 k-points, 2 steps) to 3.3 min (12 atoms, 144 k-points, 10 steps) on 16 vCPUs, summing to 9.4 min.", "r²SCAN single point with band energies (6 atoms, 968 k-points, bands at 174 k-points, spin-polarised): 26 s on 16 vCPUs (Intel Xeon).", "r²SCAN single point with band energies, 2 runs (6 atoms, 968 k-points, spin-polarised): 77 s (bands at 21 k-points) and 80 s (bands at 23 k-points) on 4 vCPUs (Intel Xeon).", "r²SCAN single point with density of states (6 atoms, 245 k-points, 1,960-point k-mesh for the density of states, spin-polarised): 58 s on 4 vCPUs (Intel Xeon).", "r²SCAN+SOC single point with density of states (6 atoms, 245 k-points, 1,960-point k-mesh for the density of states): 3.4 min on 16 vCPUs (Intel Xeon).", "Together these used 6.4 vCPU-hours."]}}